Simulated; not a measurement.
{"formula": "Al4(P2S6)3", "space_group": "C2", "property": "band gap", "method": {"name": "HSE06, without phonons or spin–orbit coupling, but for the values that name the coupling", "program": "dft", "known_error": "In our tests on 150 semiconductors to which it gave 1 to 4 eV, HSE06 missed the measured gap by 0.3 eV on average, and was up to about 1 eV too narrow in ionic ones."}, "notes": ["Whether the gap is direct is left open, since the calculated cell is nearly 3 copies of a smaller one, whose bands it folds together."], "structure": {"cell": {"a": 17.579, "b": 10.152, "c": 6.72, "beta": 106.93}, "sites": [["Al", "2a", 0, 0, 0], ["Al", "2a", 0, 0.3489, 0], ["Al", "4c", 0.1741, 0.5222, 0.0011], ["P", "4c", 0.015, 0.6827, 0.1686], ["P", "4c", 0.1462, 0.1757, 0.8327], ["P", "4c", 0.1881, 0.1874, 0.1693], ["S", "4c", 0.08, 0.8466, 0.2535], ["S", "4c", 0.0773, 0.0158, 0.7556], ["S", "4c", 0.0784, 0.1773, 0.2327], ["S", "4c", 0.0853, 0.5127, 0.2326], ["S", "4c", 0.087, 0.6712, 0.7557], ["S", "4c", 0.0859, 0.3555, 0.7675], ["S", "4c", 0.246, 0.3584, 0.2469], ["S", "4c", 0.2467, 0.1782, 0.7478], ["S", "4c", 0.2485, 0.5214, 0.7483]], "relaxed_in": "r²SCAN+rVV10", "starting_structure": "a calculated one from the Materials Project"}, "values": {"band_gap_eV": 3.21, "gap_type": null, "least_direct_gap_eV": null, "band_gap_with_spin_orbit_eV": 3.2}, "ground_state": {"method": "r²SCAN+rVV10", "program": "dft", "energy_above_hull_meV_per_atom": 0, "band_gap_eV": 2.55, "magnetic_order": "none"}, "notes_on_the_results": {"notes": ["The gap with spin–orbit coupling is HSE06's, less the 0.01 eV that the coupling takes from the gap in r²SCAN on this structure."]}, "run_times": {"this_property": ["HSE06 single point with band energies (28 atoms, 30 k-points, bands at 3 k-points): 42 s on 32 vCPUs (AMD EPYC).", "r²SCAN single point (28 atoms, 24 k-points): 21 s on 4 vCPUs (AMD EPYC).", "r²SCAN single point (28 atoms, 60 k-points): 12 s on 16 vCPUs (AMD EPYC).", "r²SCAN single point with band energies, 2 runs (28 atoms, 24 k-points): 12 s (bands at 17 k-points) and 31 s (bands at 67 k-points) on 16 vCPUs (AMD EPYC).", "r²SCAN+SOC single point with band energies (28 atoms, 24 k-points, with a search for the band edges over many further k-points): 95 s on 16 vCPUs (AMD EPYC).", "Together these used 64 vCPU-minutes.", "Of these, the runs added for a study of the band edges with spin–orbit coupling (methods run: r²SCAN, r²SCAN+SOC) used 41 vCPU-minutes.", "A calculation may also rest on runs that weren't added for it."]}}